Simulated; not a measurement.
{"formula": "Ra2SrSe3", "space_group": "P-3m1", "property": "point defect", "of": {"defect": "V on Sr's site"}, "method": {"name": "r²SCAN+rVV10 supercell at one k-point, searched from several starting structures in PBEsol, corrected for its size, and set against HSE06's band edges", "program": "VASP 6.6.1, with our DFT code for the band edges and the permittivity, and pydefect 0.10.1 for the correction", "known_error": "Twenty-nine levels of Ti to Cu, nearly all in tetrahedral semiconductors, were 0.2 eV from measured ones on average, but both in gaps of over 3.5 eV were 0.8 too high; formation energies were 0.5 eV off for Schottky and Frenkel pairs, nearly all in halides, and a like calculation of neutral oxygen vacancies was 0.8 eV off."}, "notes": ["Charges from +4 to −1 were calculated, in a supercell of 54 atoms whose images lie 14.0 Å apart. There, at one mean-value k-point, away from Γ, VASP relaxed 32 defect structures with PBEsol, and then, with r²SCAN+rVV10, the best at each charge that the defect held. A relaxation stops, often at its first step in the second functional, once it is predicted to gain under 4 meV more in the first or 8 meV in the second, and that gain is counted. One that runs out of steps may have up to 50 meV left. The size correction (after Kumagai and Oba) uses a static permittivity of 11.4 to 11.6 by axis.", "Only the nearest neighbours are listed, so longer bonds may be left out.", "The remaining notes are on the crystal's structure and ground state.", "Nearly all the compounds of Ra from which the hull is built are copies of like elements' compounds, so a missing competing phase is likelier than usual.", "The gap in r²SCAN+rVV10 is typically 20 to 30% too narrow, by our tests.", "With spin–orbit coupling a gap in r²SCAN+rVV10 is usually too narrow, so it needn't be nearer the real one than the gap without."], "caution": "Some of these results are doubtful; see the notes after them.", "values": {"stable_charges": null, "transition_levels": null, "formation_energy_with_fermi_level_at_valence_band_top_eV": null, "formation_energy_with_fermi_level_in_mid_gap_eV": null}, "structure": {"cell": {"a": 4.67, "c": 11.512}, "sites": [["Ra", "2d", "1/3", "2/3", 0.3243], ["Sr", "1a", 0, 0, 0], ["Se", "1b", 0, 0, 0.5], ["Se", "2d", "1/3", "2/3", 0.8514]], "relaxed_in": "r²SCAN+rVV10", "starting_structure": "a guess, made by putting other elements into another crystal's structure, with its cell estimated from like compounds, by learned potentials and a fit to DFT's volumes"}, "ground_state": {"method": "r²SCAN+rVV10", "program": "our DFT code", "energy_above_hull_meV_per_atom": 22, "magnetic_order": "none"}, "notes_on_the_results": {"notes": ["The band edges are HSE06's, by our DFT code, 3.0 eV apart. Aligned by the mean electrostatic potential, HSE06's valence-band top lies 0.33 eV below r²SCAN+rVV10's, and its conduction-band bottom 0.17 eV above r²SCAN+rVV10's, whose gap is 2.46 eV with the supercell's settings. These values leave out spin–orbit coupling, which narrows the ground state's gap by 0.14 eV. Unless it is said below, a deep level stays put while those edges move, so its depth changes by that edge's shift.", "The defect's levels aren't settled, since at a charge of +3 and +1 a run didn't finish or didn't settle.", "The study goes on without counting those runs of the defect, so none of the numbers below is settled. As the Fermi level rises through the gap, the defect's charge goes from +2 to +1, then 0. (+2/+1) lies 0.28 eV above the valence-band top and 2.68 eV below the conduction-band bottom. (+1/0) lies 1.03 eV above the valence-band top and 1.93 eV below the conduction-band bottom.", "At a charge of +2, with one unpaired electron and 84% of the atoms' spin on one V, it has 4 Se at 2.39 to 2.43 Å, where Sr had 6 Se at 3.19 Å (of which 2 Se are now 4.17 Å away), and lies 1.0 Å off the site, and 2 Se atoms have moved 1.0 Å towards the defect's site. At a charge of +1, with two unpaired electrons and 92% of the atoms' spin on one V, it has 6 Se at 2.78 to 2.85 Å, where Sr had 6 Se at 3.19 Å. At a charge of 0, with three unpaired electrons and 96% of the atoms' spin on one V, it has 6 Se at 2.93 to 2.99 Å, where Sr had 6 Se at 3.19 Å.", "Formation energy, not settled: 1.57 eV with the Fermi level in mid-gap (0.26 eV at the valence-band top and 1.57 eV at the conduction-band bottom), under the conditions of growth that favour the defect most, with chemical potentials, counted from the elements at 0 K, of 0.00 eV for V and −2.65 eV for Sr, in equilibrium with solid SrSe from the Materials Project and solid VSe from the Materials Project. These energies put the crystal 22 meV per atom above its competing phases of other formulas, which is within the functional's error, so it is taken as level with them, which narrows the chemical potentials' range or fixes them.", "At a charge of +1 the defect can capture an electron from the conduction-band bottom, which frees 1.93 eV. Its luminescence isn't settled, since its levels aren't, so these numbers are only for information. The atoms then move, by 3.5 amu^½ Å in mass-weighted distance, and give 0.55 eV to phonons, so the emission peaks at 1.38 eV. Of that relaxation, 0.20 eV is the correction for the cell's size, mostly for the ions' polarisation beyond it. The motion and its forces are only those within the cell. By the forces that set off that motion, the phonons' mean energy is 16 meV, and so the Huang–Rhys factor is 34. That makes the band 0.22 eV wide at half its height in the cold, and 0.40 eV at 300 K. The two states' parabolas cross 0.87 eV up, which is the classical barrier to capture without light. Any error in HSE06's gap passes into these energies.", "At a charge of +3 and +1 at least one starting structure didn't settle, or rearranged the whole cell, and is left out. Where V has a partly filled d or f shell, its levels are less sure, since r²SCAN misplaces such a shell. That near the valence-band top, and at so high a charge, (+2/+1) may not lie in the gap at all, given the error of the correction for the cell's size."]}, "run_times": {"this_property": ["Our DFT code, r²SCAN single point, 2 runs (6 atoms): 9 s (50 k-points) and 15 s (243 k-points) on 4 vCPUs (Intel Xeon).", "Our DFT code, r²SCAN single point with band energies, 3 runs (6 atoms): from 8 s (72 k-points, bands at 4 k-points) to 17 s (50 k-points, bands at 52 k-points) on 4 vCPUs (Intel Xeon), summing to 38 s.", "Our DFT code, HSE06 single point with band energies (6 atoms, 50 k-points, bands at 1 k-point): 1.7 min on 16 vCPUs (Intel Xeon).", "Our DFT code, r²SCAN DFPT Γ-point phonons, permittivity and Born charges with their ground state (6 atoms, 72 k-points, 72-point k-mesh for the field's response in a reduced basis, 400-point k-mesh for the sum of the electric susceptibility): 3.1 min on 16 vCPUs (Intel Xeon).", "pydefect, finite-size charge corrections, 33 runs: 1 to 3 s each on 4 vCPUs, summing to 71 s.", "Its runs, timed or not, include those on the perfect crystal, and any on an element, but not those behind its hull of competing phases."]}}